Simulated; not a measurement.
{"formula": "ZrW2O8", "space_group": "P2_13", "property": "point defect", "of": {"defect": "Al on Zr's site"}, "method": {"name": "r²SCAN supercell at one k-point, searched from several starting structures in PBEsol, relaxed in VASP, given its energies by single points in our DFT code, corrected for its size, and set against HSE06's band edges", "program": "VASP 6.6.1 for the supercells' structures, with our DFT code for their energies, our DFT code for the band edges and the permittivity, and pydefect 0.10.1 for the correction", "known_error": "Twenty-four acceptors' levels were 0.26 eV from measured ones on average, and mostly too deep, and localised holes were up to 0.8 eV too deep; formation energies were 0.5 eV off for Schottky and Frenkel pairs, nearly all in halides, and a like calculation of neutral oxygen vacancies was 0.8 eV off. All those tests but the oxygen vacancies' had VASP's energies for the supercells, and not our DFT code's. The cells weren't relaxed again in our DFT code, which would usually change the energies only slightly. A capture's relaxation and emission peak are more sensitive to that."}, "notes": ["Charges from +1 to −1 were calculated, in a supercell of 88 atoms whose images lie 13.0 Å apart. There, at one mean-value k-point, away from Γ, VASP relaxed eight defect structures with PBEsol, and then, with r²SCAN, the best at each charge that the defect held. A relaxation stops, often at its first step in the second functional, once it is predicted to gain under 4 meV more in the first or 8 meV in the second, and that gain is counted. One that runs out of steps may have up to 50 meV left. The size correction (after Kumagai and Oba) uses a static permittivity of 11.5.", "Only the nearest neighbours are listed, so longer bonds may be left out. In such a compound of W, HSE06's gap may be too wide as well as too narrow, and the levels' depths err with it. The edges' error also passes into the formation energies of charged states, and of those with a shallow or localised carrier.", "The remaining notes are on the crystal's structure and ground state.", "In a wide-gap oxide of Ti, V, Nb, Ta, Mo or W, the gap in r²SCAN is typically 0 to 15% below the measured edge of absorption, by our tests."], "caution": "Some of these results are doubtful; see the notes after them.", "structure": {"cell": {"a": 9.21}, "sites": [["Zr", "4a", 0.2516, 0.2516, 0.2516], ["W", "4a", 0.5914, 0.5914, 0.5914], ["W", "4a", 0.8497, 0.8497, 0.8497], ["O", "4a", 0.484, 0.484, 0.484], ["O", "4a", 0.7409, 0.7409, 0.7409], ["O", "12b", 0.036, 0.8064, 0.8166], ["O", "12b", 0.0442, 0.3036, 0.188]], "relaxed_in": "r²SCAN", "starting_structure": "a measured one from the Crystallography Open Database"}, "values": {"host_band_gap_eV": 5.18, "stable_charges": [0, -1], "further_charges_may_be_stable": true, "transition_levels": [{"charges": "0/-1", "above_valence_band_eV": 1.74, "below_conduction_band_eV": 3.44, "kind": "hole localised at the defect"}], "formation_energy_with_fermi_level_at_valence_band_top_eV": {"0": 2.02, "-1": 3.76}, "formation_energy_with_fermi_level_in_mid_gap_eV": 1.17, "growth_for_these_energies": {"favours_the_defect": "most", "chemical_potentials_from_elements_at_0_K_eV": {"Al": -6.62, "Zr": -9.03}, "in_equilibrium_with": ["the phases into which the crystal would decompose, in its place", "O₂ gas at 1000 K and 1 bar", "solid ZrO₂ from the Materials Project", "solid Al₂O₃ from the Materials Project"]}, "unpaired_electrons": {"0": 1, "-1": 0}, "capture_of_a_carrier": {"charge_before": 0, "captures": "electron", "zero_phonon_line_eV": 3.44, "relaxation_energy_eV": 1.58, "mean_phonon_energy_meV": 60, "huang_rhys_factor": 26.4, "classical_barrier_to_nonradiative_capture_eV": 0.54, "emission_peak_if_radiative_eV": 1.86, "emission_width_at_300_K_eV": 0.8}}, "ground_state": {"method": "r²SCAN", "program": "our DFT code", "energy_above_hull_meV_per_atom": 47, "magnetic_order": "none"}, "notes_on_the_results": {"notes": ["Aligned by the mean electrostatic potential, HSE06's valence-band top lies 0.70 eV below r²SCAN's, and its conduction-band bottom 0.38 eV above r²SCAN's, whose gap is 4.11 eV with the supercell's settings. These values leave out spin–orbit coupling, which narrows the ground state's gap by 0.04 eV. Unless it is said below, a deep level stays put while those edges move, so its depth changes by that edge's shift.", "The formation energies and levels are from single points in our DFT code with r²SCAN, at the same k-point, on the structures that VASP relaxed: the perfect cell's and the defect's at charges of +1, 0 and −1, and also as the trapped hole distorts it. The elements' energies are our DFT code's too, as the chemical potentials are. The structures, the spins, the orbitals that decide which states count and the relaxation that follows a capture are VASP's. So are r²SCAN's own gap and band edges above, and the energy by which the perfect crystal traps a carrier, which therefore compares only roughly with the energies here.", "At the level (0/−1) the hole is localised on a pair of O that were 2.73 Å apart. Its energy is taken from the orbital that it empties, in the distorted cell with that orbital filled, since r²SCAN would spread it out, and moves with the valence-band top from r²SCAN to HSE06. It isn't known whether the defect can turn positive, since no starting structure put a second hole into the first one's distortion.", "At a charge of −1, it has 6 O at 1.92 to 1.96 Å, where Zr had 6 O at 2.05 to 2.11 Å. At a charge of 0 the defect has the localised hole. It is shared by two O, which close from 2.73 to 2.35 Å and hold 58% and 33% of its orbital.", "These energies put the crystal 47 meV per atom above its competing phases of other formulas, so it is taken as level with them, which narrows the chemical potentials' range or fixes them.", "At a charge of 0 the defect can capture an electron from the conduction-band bottom, which frees 3.44 eV. The atoms then move, by 4.6 amu^½ Å in mass-weighted distance, and give 1.58 eV to phonons, so the emission peaks at 1.86 eV. Of that relaxation, 0.32 eV is the correction for the cell's size, mostly for the ions' polarisation beyond it. The motion and its forces are only those within the cell. By the forces that set off that motion, the phonons' mean energy is 60 meV, and so the Huang–Rhys factor is 26. That makes the band 0.73 eV wide at half its height in the cold, and 0.80 eV at 300 K. The two states' parabolas cross 0.54 eV up, which is the classical barrier to capture without light. Any error in HSE06's gap passes into these energies. Stiff modes rule the phonons' mean energy, so the Huang–Rhys factor is a lower bound. The electron is taken from its band's edge, though by this method it first traps itself in this crystal, by 0.49 eV, which would lower the zero-phonon line by as much. In our tests in GaN, this method's emission peaks were 0.15 to 0.9 eV too low.", "These further numbers aren't settled. A state at a charge of +1 isn't counted, since this method can't put a further, loosely held hole on the same footing as the trapped first one. If it is counted, then by r²SCAN's own states, at +1, 0 and −1, without the trapped one, (+1/0) lies 0.58 eV above the valence-band top.", "By this method a hole also traps itself in the perfect crystal, by 1.04 eV, so no more than the rest of its depth binds it to the defect.", "O₂ is taken as no richer than at 1000 K and 1 bar, and all else is at 0 K. With the Fermi level less than 1.42 eV below the conduction-band bottom its energy is below zero, so it would form until it had pushed the Fermi level back.", "The remaining notes are on the crystal's structure and ground state.", "Another structure of this formula, one built by analogy with a form of ZrMo₂O₈, in space group C2/m, lies 5 meV per atom below the crystal."]}, "run_times": {"this_property": ["Our DFT code, HSE06 single point with band energies (44 atoms, 2×2×2 k-mesh, bands at 1 k-point): 3.4 min on 16 vCPUs (AMD EPYC).", "Our DFT code, r²SCAN single point with band energies (44 atoms, 32 k-points, bands at 4 k-points): 14 s on 16 vCPUs (AMD EPYC).", "Our DFT code, r²SCAN DFPT Γ-point phonons, permittivity and Born charges with their ground state (44 atoms, 3×3×3 k-mesh, further k-points of its own for the field's response): 4.0 min on 16 vCPUs (AMD EPYC).", "pydefect, finite-size charge corrections, 15 runs: 2 to 4 s each on 4 vCPUs (AMD EPYC), summing to 34 s.", "Our DFT code, r²SCAN single point, 5 runs (88 atoms, 1 k-point): from 37 s (charged cell) to 2.0 min on 4 vCPUs (Intel Xeon), summing to 5.8 min.", "Our DFT code, r²SCAN single point with band energies (44 atoms, 32 k-points, bands at 12 k-points): 64 s on 4 vCPUs (Intel Xeon).", "Its runs, timed or not, include those on the perfect crystal, and any on an element, but not those behind its hull of competing phases."]}}